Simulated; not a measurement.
{"formula": "YAl3N4", "space_group": "Cm", "property": "a calculation that gave no result", "of": {"calculation": "a search for hops corrected by DFT", "settings": {"ion": "Y", "by": "vacancy", "directions": 1}}, "method": {"name": "a search for hops corrected by DFT, for the crystal as relaxed in r²SCAN", "program": "UPET 0.3.1, and the DFT code"}, "notes": ["The remaining notes are on the crystal's structure and ground state.", "The gap in r²SCAN is typically 20 to 30% too narrow, by our tests."], "structure": {"cell": {"a": 11.845, "b": 3.27, "c": 5.734, "beta": 118.32}, "sites": [["Y", "2a", 0, 0, 0], ["Al", "2a", 0.236, 0, 0.8851], ["Al", "2a", 0.4981, 0, 0.4855], ["Al", "2a", 0.7509, 0, 0.4139], ["N", "2a", 0.0531, 0, 0.6809], ["N", "2a", 0.3038, 0, 0.2897], ["N", "2a", 0.5733, 0, 0.2668], ["N", "2a", 0.7878, 0, 0.784]], "relaxed_in": "r²SCAN", "starting_structure": "an ordered model of a disordered alloy, made by putting other elements into a structure from the Materials Project or the Crystallography Open Database and relaxing it with the learned potential PET-OMat"}, "ground_state": {"method": "r²SCAN", "program": "dft", "energy_above_hull_meV_per_atom": 276, "magnetic_order": "none"}, "notes_on_the_results": {"notes": ["No barrier is given for Y by vacancies, since DFT didn't settle the saddle in 10 steps from the learned potential's structure. The search ran in the learned potential PET-MAD, in a supercell of 64 atoms that repeats every 8.7 Å, with the crystal's lattice held. The vacancy is made by removing Y³⁺, against a uniform background charge. A real vacancy may take a lower charge than that. Energies are counted from the vacancy's lowest form, and the potential's values, in the same supercell, are in brackets. Those come from structures that the potential relaxed and DFT didn't. The hop calculated in r²SCAN is one of 3.27 Å along b, with its saddle at 3.31 eV (1.91). DFT's steps broke off before they had settled the saddle at 3.31 eV, so that energy is only the last step's, and is no result. The potential's own energies, on structures that it relaxed and DFT didn't, give 1.91 eV in this supercell. Taken as they stand, DFT's give a path along b at 3.31 eV. That figure comes from a run that broke down, so it is no result. The potential's own figures are also in doubt, since the top of a hop that may decide the barrier changes from 5.95 to 1.16 eV between supercells of 64 and 320 atoms. So large a fall of the potential's barrier probably isn't an effect of the cell's size. In 16 of 18 such falls that we tested, the saddle had slid off as it was relaxed again in the larger cell. Within one search, any second potential only recalculates the energies, with no atom moved, and its figures aren't given here."]}, "run_times": {"this_calculation": ["The learned potential PET-MAD, relaxations and nudged elastic bands for a vacancy's hops (63 atoms, at least 2 paths, minima and saddles relaxed again with 319 atoms): 17 min on 16 vCPUs (Intel Xeon).", "The learned potential PET-MAD, finite-difference Hessian to precondition DFT's steps, 2 runs (63 atoms): 42 s each on 4 vCPUs (Intel Xeon).", "r²SCAN single point, 22 runs (63 atoms, 1 k-point, charged cell): 9 to 24 s each on 4 vCPUs, summing to 4.7 min.", "Together these used 4.9 vCPU-hours."]}}